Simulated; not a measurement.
{"formula": "Y6SeO12", "space_group": "R-3", "property": "point defect", "of": {"defect": "Hf on Y's site"}, "method": {"name": "HSE06 supercell at one k-point, with the atoms held where r²SCAN left them after a search in PBEsol, and corrected for its size", "program": "VASP 6.6.1, with our DFT code for the band gap and the permittivities, and pydefect 0.10.1 for the correction"}, "notes": ["Charges from +1 to −1 were calculated, in a supercell of 76 atoms whose images lie 9.7 Å apart. There, at one mean-value k-point, away from Γ, VASP relaxed eleven defect structures with PBEsol, and then, with r²SCAN, the best at each charge that the defect held. A relaxation stops, often at its first step in the second functional, once it is predicted to gain under 4 meV more in the first or 8 meV in the second, and that gain is counted. One that runs out of steps may have up to 50 meV left. The size correction (after Kumagai and Oba) uses a static permittivity of 14.3 to 15.6 by axis.", "Where Hf has a partly filled d or f shell, its levels are less sure, since its structures and spins come from semilocal functionals, and a hybrid too can misplace such a shell.", "Only the nearest neighbours are listed, so longer bonds may be left out.", "The remaining notes are on the crystal's structure and ground state.", "The gap in r²SCAN is typically 20 to 30% too narrow, by our tests."], "caution": "Some of these results are doubtful; see the notes after them.", "structure": {"cell": {"a": 9.664, "c": 9.29}, "sites": [["Y", "18f", 0.045, 0.2554, 0.6456], ["Se", "3a", 0, 0, 0], ["O", "18f", 0.0337, 0.2266, 0.4033], ["O", "18f", 0.0436, 0.1772, 0.8925]], "relaxed_in": "r²SCAN", "starting_structure": "a guess, made by putting other elements into another crystal's structure, and relaxing or resizing it with learned potentials"}, "values": {"host_band_gap_eV": 3.92, "stable_charges": null, "transition_levels": [{"charges": "+1/-1", "above_valence_band_eV": null, "below_conduction_band_eV": null}]}, "ground_state": {"method": "r²SCAN", "program": "our DFT code", "energy_above_hull_meV_per_atom": 8, "magnetic_order": "none"}, "notes_on_the_results": {"notes": ["VASP then ran HSE06 on three of the defect's structures and on the perfect cell, with the atoms held. Those are the states that were stable in r²SCAN or might become so, with any other spin that lay lowest in PBEsol but that neither of the two could hold, and the hybrid hasn't tested any other charge. The valence-band top is the perfect cell's highest level, moved by r²SCAN's step from its k-point to the true top, and the gap of 3.9 eV is HSE06's by our DFT code.", "The study in r²SCAN has these doubts. At a charge of −1, but for the move of the conduction-band bottom to HSE06's, electrons are bound hardly more deeply than in the perfect crystal, if at all, and may lie on the host. So that charge isn't counted. Whether a charge more negative than +1 is stable isn't known, since that turns on an energy that this method can't give. The hybrid ran only on its structures, so a level beside a charge of −1 isn't settled here either.", "As the Fermi level rises through the gap, the defect's charge seems to go from +1 to −1. (+1/−1) isn't settled, and came out 2.51 eV above the valence-band top and 1.40 eV below the conduction-band bottom. It takes more than one electron at once (negative U), and there the charge 0 lies 0.47 eV higher.", "Counting from the valence-band top, the study from r²SCAN's energies, in the same gap, has (+1/−1) at 2.47 eV. Not all of that study's levels are settled.", "At a charge of +1, it has 7 O at 2.03 to 2.57 Å, where Y had 7 O at 2.17 to 2.61 Å. At a charge of −1, it has 7 O at 2.02 to 2.53 Å, where Y had 7 O at 2.17 to 2.61 Å.", "HSE06 often makes so wide a gap too narrow, by a few tenths of an eV or, in the widest, by over 2 eV, so levels may lie further from one edge or both than is given, and one just inside the true gap may be missed."], "on_the_method": {"known_error": "Twenty donors' levels were 0.13 eV from measured ones on average, but the eight deeper than 0.1 eV were 0.3 off and the worst 1.2."}}, "run_times": {"this_property": ["Our DFT code, r²SCAN single point (19 atoms, 54 k-points): 7 s on 4 vCPUs (Intel Xeon).", "Our DFT code, HSE06 single point with band energies (19 atoms, 54 k-points, bands at 1 k-point): 68 s on 16 vCPUs (Intel Xeon).", "Our DFT code, r²SCAN single point with band energies (19 atoms, 100 k-points, bands at 4 k-points): 12 s on 4 vCPUs (Intel Xeon).", "Our DFT code, r²SCAN DFPT Γ-point phonons, permittivity and Born charges with their ground state (19 atoms, 81 k-points, further k-points of its own for the field's response): 54 s on 16 vCPUs (AMD EPYC).", "pydefect, finite-size charge corrections, 12 runs: 2 to 3 s each on 4 vCPUs, summing to 33 s.", "Its runs, timed or not, include those on the perfect crystal, and the semilocal search for the defect's structures."]}}